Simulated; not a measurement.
{"material": "amorphous SiO₂/largely crystalline HfO₂ with an oxide layer of Po, at 3.6×10¹⁴ cations/cm²", "family": "thinner and thicker dipole layers between amorphous silica and largely crystalline hafnia", "design": {"dopant": "Po", "codopant": null, "share": 50, "cations": 4}, "added_cations_1e14_per_cm2": {"Po": 3.63}, "method": "Learned potentials made this structure. NEP89 quenched the two films, and PET-MAD relaxed them, and then, with every mass set to 25 u, melted the middle of the stack at 5000 K, held it at 3200 K for 4.5 ps, cooled it to 1400 K in 9 ps and then to 100 K, and relaxed it. r²SCAN at 500 eV (PAW, Γ point, dipole correction) then relaxed it for up to 12 steps, towards 0.12 eV/Å. Atoms tagged 0 stayed where the potentials put them, and those tagged 2 moved as one body. The undoped stacks' and crystalline oxides' values were calculated beforehand in the DFT code, with the same PAW files. A threshold shift is the vacuum step of a blank, which is the same stack with a layer of HfO₂, less this stack's. The blank's layer has as many cations as this one. What HSE06 adds to the blank is taken from a blank with eight. No cell was tested for whether bonds still join the silica to the hafnia.", "check_against_measurements": "At this dose the method failed its check. With La, Al and Y, mean shifts from the blank were 0.165 V off, where predicting no shift gives 0.166, though the three came out in the measured order. From the stack with no layer, which wasn't the check's zero, they were 0.05 V off. The measured values were interpolated or scaled from other doses, and the other elements and quantities are unchecked at this one. No measured shift was compared for Po.", "limits": "There is no silicon channel, gate metal or fixed charge, and the layer was put at the interface by hand. The potentials have no explicit long-range electrostatics. PET-MAD's energies favour large dipoles more than r²SCAN's do, so it probably exaggerates differences between layers. The slab's free faces can set its gap. The melt's height is fixed by an assumed volume for each oxide, which the added thickness mostly repeats.", "note": "This is one small glass. Its step scatters from glass to glass by 0.6 to 1.2 V, depending on the layer, so only the mean of many is a prediction. A state's shares are as the DFT code divides it among the atoms, and another division would give other shares.", "zero_of_the_shifts": "The blank only adds HfO₂ to HfO₂, which should shift nothing, yet its vacuum step lies 0.21 ± 0.05 V from that of the stack with no layer, for an unknown cause. So the zero of these shifts is unsure by about that much, and those from the blank were mostly more negative than the measured ones.", "threshold_shift_of_all_cells_V": {"mean": -0.795, "standard_error": 0.072, "cells": 125, "mean_from_the_stack_with_no_layer": -0.567}, "left_out_of_the_mean_because": "the gap was under 0.2 eV", "r2SCAN": {"vacuum_step_hafnia_less_silica_eV": -2.88, "slab_gap_eV": 0.046, "highest_filled_state_shares": {"Si": 0.05, "O": 0.94, "Hf": 0.0, "Po": 0.01}, "lowest_empty_state_shares": {"Si": 0.03, "O": 0.54, "Hf": 0.01, "Po": 0.42}, "threshold_shift_V": 1.545, "largest_force_left_eV_per_angstrom": 0.082, "dopants": {"Po": {"effective_coordination_number": 3.93, "oxygen_bond_angstrom": 2.106, "share_of_its_oxygens_on_Si": 0.62, "share_of_its_oxygens_on_Hf": 0.44}}, "Si_O_Si_bridges": 42, "oxygens_on_one_Si": 12, "O_O_bonds": 0}, "structure_from_the_learned_potentials": {"cell_angstrom": [10.5, 10.5, 28.0], "elements": "Si O O Si Si O O O O Si O O O Si O Si O Si O O O O Si O Si Si Si Si O O Si O O O Si Si Si Si O O O O Si O O O Si O O O O O O O O Si O O O O O O O O O Si O Si O Si O Si O O O Hf O O Hf O Hf Hf Hf O O Hf Hf O Hf O O O Hf O Hf O O O O O Hf Hf O O Hf O Hf O O O O O O Hf Hf O O Hf O O O O O Hf O Hf O O O Hf O Hf O O O Hf Hf O O Hf O O O O O O Po O O O O Po O Po O Po", "tags": "011110101110101011011100011100110011010010000101001111111101111000100001212211212121211222211211112122212211112111122122121122222212211212112121111111111111", "positions_angstrom": [[6.169, 8.598, 8.41], [2.482, 9.545, 12.921], [9.921, 3.14, 9.67], [9.77, 10.016, 10.803], [7.25, 5.196, 12.031], [3.147, 6.063, 6.65], [2.646, 5.391, 11.314], [7.966, 6.501, 5.907], [5.328, 8.071, 9.689], [8.681, 5.95, 14.559], [8.174, 4.45, 10.964], [3.481, 0.656, 8.07], [6.46, 4.226, 13.053], [1.668, 5.991, 7.341], [1.525, 8.665, 16.662], [1.436, 3.488, 6.041], [5.598, 6.416, 19.297], [1.747, 0.401, 12.378], [7.749, 8.847, 8.601], [5.773, 0.115, 15.425], [4.958, 1.168, 10.105], [1.713, 7.726, 11.148], [9.06, 3.06, 6.387], [9.16, 4.525, 7.031], [2.323, 1.757, 8.258], [9.758, 4.088, 10.952], [6.284, 1.119, 14.253], [1.587, 6.245, 10.409], [2.502, 4.258, 5.028], [5.231, 5.897, 5.25], [9.285, 8.364, 8.533], [8.282, 5.99, 13.002], [0.892, 1.212, 8.779], [1.892, 6.64, 8.82], [5.626, 7.61, 11.181], [7.542, 9.457, 12.789], [6.396, 6.218, 6.394], [2.727, 8.037, 12.364], [6.425, 4.864, 7.332], [9.197, 1.808, 7.42], [7.392, 0.924, 17.34], [5.918, 7.503, 7.25], [6.14, 3.351, 6.754], [2.119, 2.193, 6.705], [5.834, 2.175, 7.824], [2.929, 2.731, 9.456], [3.899, 4.96, 5.678], [4.312, 7.852, 12.096], [10.445, 3.09, 5.447], [4.702, 3.563, 6.005], [2.338, 7.105, 13.673], [2.849, 1.416, 11.804], [0.163, 5.439, 10.699], [10.127, 3.329, 12.395], [6.145, 6.087, 11.276], [3.806, 2.149, 10.709], [4.563, 3.288, 11.549], [9.091, 0.659, 9.873], [7.493, 2.953, 5.872], [0.93, 0.971, 13.672], [9.785, 8.58, 10.097], [10.139, 9.195, 7.495], [0.746, 10.494, 11.214], [9.209, 6.753, 8.238], [0.376, 6.528, 6.42], [5.028, 0.92, 8.489], [3.958, 4.572, 13.797], [9.854, 1.72, 8.903], [5.696, 10.062, 7.989], [9.309, 6.097, 6.79], [1.32, 4.409, 7.401], [4.999, 3.555, 13.07], [7.395, 10.291, 21.154], [9.127, 8.744, 19.152], [2.141, 2.555, 22.92], [5.645, 3.927, 21.444], [0.085, 5.93, 17.856], [1.95, 5.087, 15.549], [3.897, 6.51, 22.547], [2.252, 1.207, 19.192], [2.145, 3.925, 21.446], [5.554, 0.014, 17.489], [9.144, 9.177, 21.447], [7.692, 1.946, 14.461], [5.648, 5.365, 22.97], [7.386, 2.293, 18.886], [0.548, 7.782, 18.373], [7.393, 7.765, 20.963], [0.397, 6.512, 22.547], [0.392, 7.764, 20.962], [9.145, 7.806, 22.92], [5.701, 9.041, 19.282], [2.383, 10.331, 17.698], [5.646, 0.115, 22.97], [1.952, 4.819, 17.443], [5.576, 1.273, 19.071], [6.995, 8.82, 17.08], [9.132, 3.642, 19.254], [2.142, 7.805, 22.922], [0.459, 0.475, 17.595], [2.144, 9.176, 21.448], [7.396, 6.512, 22.546], [3.89, 7.764, 20.964], [9.108, 1.108, 19.113], [0.395, 1.262, 22.544], [0.395, 10.29, 21.156], [0.407, 2.137, 18.921], [7.817, 6.013, 18.06], [4.048, 9.125, 17.332], [10.032, 6.834, 14.665], [0.391, 2.514, 20.96], [7.324, 6.341, 15.434], [3.832, 1.198, 17.214], [9.134, 4.577, 17.373], [7.275, 7.698, 18.901], [9.145, 0.115, 22.97], [3.888, 2.514, 20.961], [5.834, 5.04, 17.776], [0.396, 5.041, 21.157], [2.146, 0.114, 22.971], [2.075, 3.694, 19.276], [5.642, 2.557, 22.916], [2.407, 6.569, 18.379], [4.058, 7.647, 18.737], [2.148, 5.364, 22.972], [3.895, 1.263, 22.545], [9.142, 2.557, 22.916], [3.895, 5.04, 21.157], [5.642, 7.806, 22.918], [9.145, 3.928, 21.444], [7.271, 3.619, 17.31], [7.396, 1.263, 22.543], [3.894, 10.29, 21.157], [9.101, 4.548, 15.29], [3.962, 4.12, 17.497], [5.644, 9.178, 21.446], [3.882, 2.516, 18.845], [7.39, 2.516, 20.96], [5.688, 3.725, 19.357], [9.024, 10.3, 17.474], [9.146, 5.365, 22.97], [9.644, 8.406, 16.814], [7.396, 5.042, 21.154], [6.864, 8.47, 11.742], [0.362, 3.349, 17.271], [5.086, 6.757, 16.914], [0.12, 8.807, 15.031], [5.119, 2.206, 13.964], [6.521, 0.196, 12.945], [9.504, 0.183, 15.455], [2.156, 8.961, 19.231], [6.107, 7.983, 15.378], [8.987, 9.944, 12.252], [9.746, 2.15, 14.259], [7.804, 8.72, 14.228], [2.022, 5.087, 13.457]]}, "structure_after_r2SCAN": {"cell_angstrom": [10.5, 10.5, 28.0], "elements": "Si O O Si Si O O O O Si O O O Si O Si O Si O O O O Si O Si Si Si Si O O Si O O O Si Si Si Si O O O O Si O O O Si O O O O O O O O Si O O O O O O O O O Si O Si O Si O Si O O O Hf O O Hf O Hf Hf Hf O O Hf Hf O Hf O O O Hf O Hf O O O O O Hf Hf O O Hf O Hf O O O O O O Hf Hf O O Hf O O O O O Hf O Hf O O O Hf O Hf O O O Hf Hf O O Hf O O O O O O Po O O O O Po O Po O Po", "tags": "011110101110101011011100011100110011010010000101001111111101111000100001212211212121211222211211112122212211112111122122121122222212211212112121111111111111", "positions_angstrom": [[6.169, 8.598, 8.41], [2.549, 9.694, 12.879], [9.91, 3.165, 9.654], [9.765, 10.061, 10.835], [7.359, 5.385, 12.018], [3.147, 6.063, 6.65], [2.718, 5.533, 11.362], [7.966, 6.501, 5.907], [5.288, 8.086, 9.668], [8.617, 6.379, 14.613], [8.28, 4.731, 10.894], [3.481, 0.656, 8.07], [6.63, 4.256, 12.909], [1.668, 5.991, 7.341], [1.812, 9.189, 16.776], [1.436, 3.488, 6.041], [6.006, 7.03, 19.235], [1.789, 0.529, 12.335], [7.749, 8.847, 8.601], [5.931, 0.422, 15.447], [4.965, 1.211, 10.101], [1.816, 7.855, 11.072], [9.06, 3.06, 6.387], [9.16, 4.525, 7.031], [2.323, 1.757, 8.258], [9.816, 4.22, 10.856], [6.343, 1.375, 14.2], [1.67, 6.342, 10.406], [2.502, 4.258, 5.028], [5.231, 5.897, 5.25], [9.291, 8.357, 8.603], [8.291, 6.22, 13.046], [0.892, 1.212, 8.779], [1.892, 6.64, 8.82], [5.659, 7.764, 11.176], [7.49, 9.673, 12.724], [6.396, 6.218, 6.394], [2.784, 8.191, 12.314], [6.425, 4.864, 7.332], [9.197, 1.808, 7.42], [7.755, 1.345, 17.39], [5.918, 7.503, 7.25], [6.14, 3.351, 6.754], [2.119, 2.193, 6.705], [5.834, 2.175, 7.824], [2.949, 2.782, 9.404], [3.899, 4.96, 5.678], [4.381, 8.025, 12.132], [10.445, 3.09, 5.447], [4.702, 3.563, 6.005], [2.34, 7.283, 13.608], [2.855, 1.563, 11.753], [0.264, 5.529, 10.664], [10.172, 3.516, 12.325], [6.186, 6.262, 11.364], [3.842, 2.248, 10.661], [4.592, 3.41, 11.481], [9.085, 0.688, 9.889], [7.493, 2.953, 5.872], [1.038, 1.135, 13.644], [9.699, 8.586, 10.216], [10.264, 9.205, 7.715], [0.746, 10.554, 11.232], [9.209, 6.753, 8.238], [0.376, 6.528, 6.42], [5.028, 0.92, 8.489], [4.187, 4.861, 13.686], [9.854, 1.72, 8.903], [5.696, 10.062, 7.989], [9.309, 6.097, 6.79], [1.32, 4.409, 7.401], [5.114, 3.73, 12.966], [7.764, 10.931, 21.146], [9.47, 9.405, 19.225], [2.51, 3.196, 22.912], [6.014, 4.567, 21.437], [0.455, 6.507, 17.837], [2.281, 5.565, 15.552], [4.266, 7.151, 22.54], [2.586, 1.788, 19.176], [2.514, 4.566, 21.439], [5.898, 0.509, 17.532], [9.513, 9.817, 21.439], [7.743, 2.168, 14.432], [6.016, 6.005, 22.963], [7.747, 2.85, 18.886], [0.91, 8.311, 18.511], [7.762, 8.405, 20.955], [0.766, 7.152, 22.54], [0.761, 8.404, 20.955], [9.514, 8.447, 22.913], [6.07, 9.642, 19.284], [2.7, 10.896, 17.687], [6.016, 0.756, 22.962], [2.324, 5.41, 17.464], [5.939, 1.86, 19.072], [7.118, 9.153, 17.038], [9.497, 4.25, 19.255], [2.511, 8.446, 22.915], [0.817, 1.168, 17.453], [2.513, 9.816, 21.441], [7.766, 7.152, 22.539], [4.258, 8.404, 20.956], [9.509, 1.722, 19.117], [0.764, 1.903, 22.537], [0.764, 10.93, 21.149], [0.781, 2.773, 18.911], [8.171, 6.586, 18.004], [4.349, 9.65, 17.356], [9.825, 7.456, 14.721], [0.76, 3.154, 20.953], [7.187, 6.646, 15.457], [4.2, 1.717, 17.238], [9.502, 5.153, 17.36], [7.649, 8.268, 18.879], [9.514, 0.755, 22.963], [4.257, 3.154, 20.954], [6.186, 5.602, 17.724], [0.766, 5.681, 21.15], [2.514, 0.754, 22.963], [2.439, 4.287, 19.281], [6.011, 3.197, 22.908], [2.709, 7.117, 18.564], [4.38, 8.193, 18.756], [2.517, 6.004, 22.964], [4.264, 1.903, 22.538], [9.511, 3.197, 22.909], [4.264, 5.68, 21.149], [6.012, 8.446, 22.911], [9.514, 4.568, 21.437], [7.639, 4.129, 17.322], [7.765, 1.903, 22.536], [4.263, 10.93, 21.149], [9.262, 5.073, 15.336], [4.311, 4.62, 17.496], [6.013, 9.818, 21.438], [4.25, 3.07, 18.837], [7.759, 3.156, 20.952], [6.057, 4.336, 19.341], [9.464, 10.854, 17.539], [9.515, 6.006, 22.963], [9.949, 8.887, 16.994], [7.765, 5.683, 21.147], [6.868, 8.732, 11.603], [0.749, 3.969, 17.281], [5.057, 7.161, 16.965], [0.341, 9.165, 15.146], [5.136, 2.422, 13.925], [6.512, 0.45, 12.881], [9.666, 0.396, 15.444], [2.495, 9.581, 19.26], [6.053, 8.4, 15.445], [8.991, 10.114, 12.297], [9.78, 2.302, 14.058], [7.606, 8.92, 14.15], [2.236, 5.265, 13.486]]}, "run_times": ["melt and quench of 2 cells with the learned potential PET-MAD, 64 runs (156 atoms): 1,996 to 5,693 s each on 4 vCPUs (AMD EPYC, Intel Xeon).", "r²SCAN relaxation, 128 runs (156 atoms): 351 to 2,498 s each on 16 vCPUs (AMD EPYC, Intel Xeon).", "HSE06 single point, 4 runs (156 atoms): 860 to 1,402 s each on 16 vCPUs (AMD EPYC, Intel Xeon)."]}